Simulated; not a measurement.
{"formula": "SrFeAl11", "space_group": "C2/m", "property": "electric field gradients and quadrupole couplings", "method": {"name": "r²SCAN", "program": "dft", "known_error": "In our tests on 74 crystals, none a known magnet or with a U, 83 quadrupole couplings lay typically 10% from the measured ones, but small ones can be far off, and in four salts with nearly degenerate d orbitals Fe's Mössbauer splittings were mostly 1.6 to 3 times too large."}, "notes": ["The gradients are for atoms at rest. Vzz is the tensor's principal value of largest size. A coupling is the size of eQVzz/h, for the isotope's tabulated quadrupole moment Q (Stone, IAEA, INDC(NDS)-0833, 2021). A site's number counts its element's sites in the structure's order.", "The gradients are those of the magnetic state, whose order, uneven filling of the orbitals or slight distortion can give a site a gradient or an asymmetry that the structure's symmetry forbids. Where it makes a site's atoms differ, the largest is given. An NQR line leaves out the hyperfine field of that order, which would split it.", "The remaining notes are on the crystal's structure and ground state.", "r²SCAN puts the magnetic metals Cr, Fe and Co too low in energy beside many of their compounds, so one that has been made can seem unstable, most of all where that element is among its competing phases.", "r²SCAN can give a metal moments that are too large, or that the real one lacks, and can choose the wrong order."], "caution": "Some of these results are doubtful; see the notes after them.", "structure": {"cell": {"a": 5.189, "b": 12.771, "c": 7.167, "beta": 110.03}, "sites": [["Sr", "2a", 0, 0, 0], ["Fe", "2d", 0, 0.5, 0.5], ["Al", "2c", 0, 0, 0.5], ["Al", "4e", 0.25, 0.25, 0], ["Al", "8j", 0.1082, 0.3894, 0.2367], ["Al", "8j", 0.1887, 0.1738, 0.3613]], "relaxed_in": "r²SCAN", "starting_structure": "a calculated one from the Alexandria database"}, "values": {"sites": {"Sr": {"Vzz_1e21_V_per_m2": -1.34, "asymmetry": 0.35, "isotope": "87Sr", "quadrupole_coupling_size_MHz": 9.86, "highest_NQR_line_MHz": 1.63}, "Fe": {"Vzz_1e21_V_per_m2": 0.85, "asymmetry": 0.01}, "Al1": {"Vzz_1e21_V_per_m2": -2.21, "asymmetry": 0.4, "Vzz_axis": "along a (towards a neighbouring Fe)", "isotope": "27Al", "quadrupole_coupling_size_MHz": 7.84, "highest_NQR_line_MHz": 2.28}, "Al2": {"Vzz_1e21_V_per_m2": 1.14, "asymmetry": 0.35, "Vzz_axis": "at 87° to its shortest bond (to Al)", "isotope": "27Al", "quadrupole_coupling_size_MHz": 4.03, "highest_NQR_line_MHz": 1.18}, "Al3": {"Vzz_1e21_V_per_m2": 1.9, "asymmetry": 0.75, "Vzz_axis": "at 85° to its shortest bond (to Fe)", "isotope": "27Al", "quadrupole_coupling_size_MHz": 6.74, "highest_NQR_line_MHz": 1.86}, "Al4": {"Vzz_1e21_V_per_m2": -1.42, "asymmetry": 0.74, "Vzz_axis": "at 40° to its shortest bond (to Al)", "isotope": "27Al", "quadrupole_coupling_size_MHz": 5.03, "highest_NQR_line_MHz": 1.39}}}, "ground_state": {"method": "r²SCAN", "program": "dft", "energy_above_hull_meV_per_atom": 59, "magnetic_order": "antiferromagnetic"}, "notes_on_the_results": {"notes": ["By Löwdin's projections, Al1's p orbital along the axis of Vzz holds 0.84 electrons, and the two across it 0.71 each on average; Al3's p orbital along the axis of Vzz holds 0.67 electrons, and the two across it 0.74 each on average; Al4's p orbital along the axis of Vzz holds 0.75 electrons, and the two across it 0.65 each on average. These counts move charge from anions to cations, so they compare only between sites with like neighbours, and to about 0.03 electron. In our tests an imbalance of under 0.2 electron followed the gradient poorly.", "At Sr and Fe, a coarser mesh of k-points may change the gradient by up to a quarter, or by 0.04 × 10²¹ V/m² where it is small."]}, "run_times": {"this_property": ["r²SCAN single point with electric field gradients, 2 runs (26 atoms, spin-polarised): 25 s (120 k-points) and 46 s (224 k-points) on 16 vCPUs (AMD EPYC).", "r²SCAN single point (26 atoms, 216 k-points, spin-polarised): 45 s on 16 vCPUs (AMD EPYC).", "Together these used 31 vCPU-minutes."]}}